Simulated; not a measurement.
{"formula": "C11H6F5NO2", "space_group": "P-1", "property": "effective masses", "method": {"name": "r²SCAN+rVV10 without spin–orbit coupling or phonons, as the bare bands' conductivity masses, averaged over each edge's carriers at 300 K", "program": "The DFT code and BoltzTraP2 26.3.1"}, "notes": ["A carrier's mass is the harmonic mean over directions.", "The distance to the next band is the least at one k-point, among the states within 0.1 eV of the edge.", "Values are capped at 50 mₑ. A heavier mass is only rough, and the interpolation's noise can make it far too light.", "Coordinates of k are in the reciprocal axes of the conventional cell.", "The remaining notes are on the crystal's structure and ground state.", "In a crystal of molecules, the gap in r²SCAN+rVV10 was typically 35 to 45% narrower than by G₀W₀ in our tests."], "caution": "Some of these results are doubtful; see the notes after them.", "structure": {"cell": {"a": 7.104, "b": 8.575, "c": 8.869, "alpha": 109.39, "beta": 91.31, "gamma": 95.18}, "sites": [["C", "2i", 0.1097, 0.3253, 0.2621], ["C", "2i", 0.1384, 0.4989, 0.3317], ["C", "2i", 0.135, 0.2454, 0.1013], ["C", "2i", 0.1735, 0.1444, 0.7326], ["C", "2i", 0.1961, 0.5969, 0.2421], ["C", "2i", 0.1919, 0.3446, 0.0106], ["C", "2i", 0.2247, 0.5196, 0.0799], ["C", "2i", 0.2874, 0.5826, 0.9588], ["C", "2i", 0.292, 0.4515, 0.8199], ["C", "2i", 0.3235, 0.0181, 0.7089], ["C", "2i", 0.375, 0.4643, 0.6744], ["H", "2i", 0.0693, 0.2509, 0.336], ["H", "2i", 0.1195, 0.557, 0.4582], ["H", "2i", 0.1147, 0.1115, 0.0513], ["H", "2i", 0.2226, 0.7304, 0.296], ["H", "2i", 0.3311, 0.7101, 0.9708], ["H", "2i", 0.4756, 0.6274, 0.5848], ["O", "2i", 0.4066, 0.6202, 0.6811], ["O", "2i", 0.4161, 0.3455, 0.5616], ["N", "2i", 0.2317, 0.3031, 0.8489], ["F", "2i", 0.0173, 0.0733, 0.7803], ["F", "2i", 0.1257, 0.1571, 0.5907], ["F", "2i", 0.2626, 0.8784, 0.5903], ["F", "2i", 0.3479, 0.9835, 0.844], ["F", "2i", 0.4894, 0.0786, 0.6745]], "relaxed_in": "r²SCAN+rVV10", "starting_structure": "a measured one from the Crystallography Open Database"}, "values": {"electron_mass_mₑ": 2.0, "electron_masses_by_direction_mₑ": {"at 16° from c": 0.84, "at 17° from the normal to the bc plane": 3.6, "normal to the ac plane": "over 50"}, "electron_density_of_states_mass_mₑ": 3.7, "effective_density_of_conduction_states_at_300_K_per_cm3": 1.8e+20, "conduction_bottom_at": "zone-boundary point k = (0.5, 0, −0.5)", "distance_to_the_next_conduction_band_eV": 0.23, "hole_mass_mₑ": 6.0, "hole_masses_by_direction_mₑ": {"along a": 3.0, "along c": 6.3, "normal to the ac plane": "over 50"}, "hole_density_of_states_mass_mₑ": 6.4, "effective_density_of_valence_states_at_300_K_per_cm3": 4.1e+20, "valence_top_at": "zone-boundary point k = (0.5, −0.5, 0.5)", "distance_to_the_next_valence_band_eV": 0.07}, "ground_state": {"method": "r²SCAN+rVV10", "program": "dft", "energy_above_hull_meV_per_atom": 263, "magnetic_order": "none"}, "notes_on_the_results": {"notes": ["Electrons, whose edge lies at the zone-boundary point k = (0.5, 0, −0.5): 0.84 mₑ at 16° from c, 3.59 at 17° from the normal to the bc plane and 230 normal to the ac plane, with a harmonic mean of 2.03. Their density-of-states mass, with all bands and valleys, is 3.73 mₑ. At the edge's own wavevector, the next band lies 0.39 eV higher. Among the states within 0.1 eV of the edge, that vertical distance falls to about 0.23 eV.", "The valence band comes within 0.02 eV of its top at the zone-boundary point k = (0.5, 0, −0.5) too.", "Holes, whose edge lies at the zone-boundary point k = (0.5, −0.5, 0.5): 2.95 mₑ along a, 6.32 along c and 1300 normal to the ac plane, with a harmonic mean of 6.03. Their band comes within 0.02 eV of that edge at the zone-boundary point k = (0.5, 0, −0.5), where the gap counts as direct. Their density-of-states mass, with all bands and valleys, is 6.39 mₑ. At the edge's own wavevector, the next band lies 0.26 eV lower. Among the states within 0.1 eV of the edge, that vertical distance falls to about 0.07 eV.", "The remaining notes are on the crystal's structure and ground state.", "Its volume ends 7% smaller and its cell's a ends 7% shorter than in the measured structure from which it began. The calculation leaves out thermal and zero-point expansion."], "on_the_method": {"known_error": "We have no test on crystals of molecules or on bands as narrow as its holes', whose masses depend strongly on the functional, and whose real carriers often hop as small polarons."}}, "run_times": {"this_property": ["r²SCAN+rVV10 single point with band energies, 5 runs (50 atoms, 24 k-points): from 25 s (bands at 261 k-points) to 41 s (bands at 280 k-points) on 16 vCPUs, summing to 2.9 min.", "BoltzTraP2, band interpolation and Boltzmann transport (50 atoms, 5 bands, 566 irreducible k-points): 5 s on 4 vCPUs (AMD EPYC).", "Together these used 46 vCPU-minutes."]}}